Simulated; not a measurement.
{"formula": "Sr2ZnRhO6", "space_group": "P2_1/c", "property": "dielectric response", "method": {"name": "r²SCAN finite displacements for the vibrations and the Born charges, by forces and Berry phases, and HSE06 perturbation theory for the electronic permittivity, at 0 K, in its magnetic order and averaged over that order's domains", "program": "dft", "known_error": "In our tests of this method on magnetic insulators in which HSE06 gave a value, most of them with a U, the electronic permittivity was typically 5% from the measured one (12 crystals, whose mean errors reached 10%), and the static one typically 7% (15, many measured at room temperature, whose mean errors reached 21%), but no tested crystal had a moment on a 4d or 5d metal."}, "notes": ["Perturbation theory here doesn't take r²SCAN with spin, so the electronic permittivity is HSE06's, on the same structure.", "The indices and the reflectance, at normal incidence, hold well below the gap and above the vibrations, and the polarisability is by Clausius and Mossotti's relation. A single permittivity is a mean over directions, and the single index and the reflectance follow from the mean electronic permittivity. The principal indices are listed lowest first, and the birefringence is their spread.", "Tensors have x along a and y in the plane of a and b, and a Born tensor is that of the atom at its site's listed position, with a row for each direction of the field. An element's sites are numbered in the structure's order.", "The listed frequencies are harmonic, at Γ and transverse, with each degenerate set given once. Stability away from Γ wasn't calculated.", "The remaining notes are on the crystal's structure and ground state.", "r²SCAN can choose the wrong magnetic order, or give one to a crystal that really has none."], "caution": "Some of these results are doubtful; see the notes after them.", "values": {"static_permittivity": 32.8, "electronic_permittivity": 7.43, "ionic_permittivity": 25.4, "refractive_index": 2.73, "principal_refractive_indices": [2.704, 2.734, 2.738], "birefringence": 0.033, "reflectance_below_the_gap": 0.215, "electronic_polarisability_Å3_per_formula_unit": 19.9, "static_permittivity_tensor": [[29.0, 0, -0.4], [0, 37.6, 0], [-0.4, 0, 31.8]], "electronic_permittivity_tensor": [[7.32, 0, -0.03], [0, 7.5, 0], [-0.03, 0, 7.47]], "born_charges_e": [{"site": "Sr", "mean": 2.53, "tensor": [[2.57, -0.17, -0.14], [-0.16, 2.52, 0.08], [0.12, 0.17, 2.51]]}, {"site": "Zn", "mean": 3.99, "tensor": [[3.98, -0.31, 0.46], [0.3, 4.0, -0.02], [-0.44, 0.05, 4.0]]}, {"site": "Rh", "mean": 7.92, "tensor": [[7.78, 0.03, -0.07], [-0.17, 8.07, -0.01], [0.04, -0.03, 7.9]]}, {"site": "O1", "mean": -2.84, "tensor": [[-2.12, 0.04, -0.51], [-0.06, -1.95, 0.05], [-0.49, 0.09, -4.45]]}, {"site": "O2", "mean": -2.81, "tensor": [[-3.44, 1.25, 0.25], [1.2, -2.98, -0.27], [0.33, -0.22, -1.99]]}, {"site": "O3", "mean": -2.84, "tensor": [[-2.88, -1.16, 0.2], [-1.32, -3.62, 0.37], [0.23, 0.28, -2.02]]}], "infrared_active_frequencies_cm-1": [86, 100, 108, 121, 128, 138, 146, 147, 153, 169, 179, 186, 200, 202, 210, 234, 250, 253, 270, 297, 308, 325, 332, 346, 362, 379, 409, 573, 573, 584, 587, 588, 603], "permittivity_that_each_adds": [0.13, 0.25, 0.86, 0.25, 0.21, 0.03, 0.86, 0.66, 0.01, 5.62, 4.56, 4.15, 0.01, 0.91, 0.02, 0.03, 0.09, 0.04, 0.03, 0.02, 0.03, 1.31, 1.3, 1.52, 0.09, 0.01, 0.03, 0.85, 0.05, 0.75, 0.0, 0.7, 0.0], "other_optical_frequencies_cm-1": [79, 93, 109, 116, 118, 142, 146, 162, 164, 203, 219, 258, 334, 359, 384, 397, 403, 429, 437, 441, 455, 619, 660, 696], "highest_polar_longitudinal_frequency_cm-1": 707}, "structure": {"cell": {"a": 5.596, "b": 5.562, "c": 9.65, "beta": 125.36}, "sites": [["Sr", "4e", 0.2528, 0.0212, 0.7498], ["Zn", "2a", 0, 0, 0], ["Rh", "2d", 0.5, 0, 0.5], ["O", "4e", 0.2047, 0.0048, 0.2582], ["O", "4e", 0.2622, 0.7168, 0.0281], ["O", "4e", 0.3124, 0.2314, 0.0275]], "relaxed_in": "r²SCAN", "starting_structure": "a calculated one from the Alexandria database"}, "ground_state": {"method": "r²SCAN", "program": "dft", "energy_above_hull_meV_per_atom": 0, "magnetic_order": "antiferromagnetic"}, "notes_on_the_results": {"notes": ["Of the 25.4 that the ions add to the mean permittivity, 5.62 comes from the vibration at 169 cm⁻¹ (kinetic energy 58% Zn and 36% O), 4.56 from that at 179 cm⁻¹ (60% Zn and 35% O) and 4.15 from that at 186 cm⁻¹ (46% Zn, 38% O and 10% Rh). The lowest vibration that adds 0.1 or more is at 86 cm⁻¹ (75% Sr and 12% O), and adds 0.13. The polar vibrations' mean frequency, weighted by what each adds and taken over inverse squares, is 184 cm⁻¹.", "The lowest optical vibration's kinetic energy is 74% Sr and 26% O, and the highest one's 100% O.", "Where the gap without exact exchange is narrow or closed, as it is here, HSE06's electronic permittivity can be far off.", "The structure's symmetry forbids piezoelectricity.", "A comparison in PBEsol, with a U of 3.5 eV on Rh, on the crystal relaxed again, gave no result. In PBEsol+U the least direct gap is only 0.28 eV, under our limit of 0.3 eV, below which the response to a field may not be converged. That relaxation, and any run in PBEsol with phonons or Berry phases, count in this record's times, but not in its values.", "The remaining notes are on the crystal's structure and ground state.", "Without a U, the gap in r²SCAN of a compound with moments on an open d shell can be several times too narrow.", "The ground state leaves out spin–orbit coupling, which is strong on Rh, and can change or remove the moments, and with them the order and any gap."]}, "run_times": {"this_property": ["r²SCAN finite-difference Γ-point phonons with their ground state (40 atoms, 96 k-points, spin-polarised): 99 min on 16 vCPUs (Intel Xeon).", "r²SCAN single point with Berry-phase polarisation, 61 runs (40 atoms, 5×5×5 k-mesh, spin-polarised): 51 s to 6.3 min each on 16 vCPUs, summing to 3.7 h.", "HSE06 single point (40 atoms, 16 k-points, spin-polarised): 2.9 min on 16 vCPUs (Intel Xeon).", "HSE06 DFPT permittivity and Born charges with their ground state (40 atoms, 16 k-points, further k-points of its own for the field's response, spin-polarised): 5.7 h on 32 vCPUs (Intel Xeon).", "PBEsol+U single point, 8 runs (40 atoms, spin-polarised): from 13 s (16 k-points) to 84 s (128 k-points) on 16 vCPUs (AMD EPYC), summing to 3.8 min.", "PBEsol+U search for the lowest filling of the orbitals (40 atoms, 8 k-points, spin-polarised, light settings): 96 s on 4 vCPUs (AMD EPYC).", "PBEsol+U relaxation (40 atoms, 36 k-points, spin-polarised, 5 steps): 53 s on 16 vCPUs (AMD EPYC).", "PBEsol+U single point with band energies, 2 runs (40 atoms, 90 k-points, spin-polarised): 58 s (bands at 31 k-points) and 2.0 min (bands at 175 k-points) on 16 vCPUs (AMD EPYC).", "Together these used 270 vCPU-hours."]}}